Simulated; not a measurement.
{"series": "Interstitial Na at the perfect screw dislocation (glide set) in diamond-cubic elements", "what_changes": "the host", "about": "These values are gathered from the members' own records, and the series may have further members that aren't given here. A pair of members is compared in the methods that have both. The methods disagree on it if two put it in opposite orders, each by more than any stated margin, and it's otherwise too close to tell if one is within that margin. Signs are counted likewise. A percentage is null where the mean size is within the margin. Agreement between methods doesn't show that they're right.", "quantities": [{"quantity": "the binding energy at the best place found, with the Fermi level at mid-gap unless a note says otherwise, in eV (positive for attraction)", "methods_and_checks": ["Plane-wave PAW DFT, on periodic arrays of dislocations 1 to 4 nm apart. r²SCAN relaxed the structures, and the other methods are single points. This kind of calculation missed its small check against measurements. In Si, r²SCAN binds neutral O 44% and neutral B 90% more strongly than measured, and neutral Au 53% more weakly, though measurements average over sites. A weaker check of sites, mostly against images of nitride alloys, passed with 9 of 10: in eight cases in GaN, AlN and diamond (four from one experiment) r²SCAN puts the solute on the observed side of the core, as its size alone would, and in GaN it picks the dislocation that gathers more Al, but not the one that gathers more Mg. Binding energies in other hosts, and the charge levels, are unchecked."], "members": [{"member": "Si", "note": "Its charge is +1 at the core and +1 in the perfect crystal. Its record lists doubts.", "r²SCAN": 1.37, "HSE06": 1.36, "dielectric-dependent r²SCAN hybrid": 1.37}, {"member": "Ge", "note": "Its charge is +1 at the core and +1 in the perfect crystal. Its Fermi level is 48% of the way up the gap. In r²SCAN the clean cell would itself take up charge at that Fermi level, so the neutral line isn't the true reference there. Its record lists other doubts.", "r²SCAN": 1.1, "HSE06": 1.1, "dielectric-dependent r²SCAN hybrid": 1.1}], "agreement": {"margin": 0.03, "all methods": {"on_each_member's_sign": {"agree": 2, "disagree": 0}, "on_each_pair's_order": {"agree": 1, "disagree": 0}}, "HSE06 against r²SCAN": {"on_each_member's_sign": {"agree": 2, "disagree": 0}, "on_each_pair's_order": {"agree": 1, "disagree": 0}, "mean_difference": -0.005, "mean_absolute_difference_as_percent_of_the_mean_size": 0.4, "mean_absolute_difference_in_changes_between_members_as_percent_of_their_mean_size": 3.7}, "dielectric-dependent r²SCAN hybrid against r²SCAN": {"on_each_member's_sign": {"agree": 2, "disagree": 0}, "on_each_pair's_order": {"agree": 1, "disagree": 0}, "mean_difference": 0.0, "mean_absolute_difference_as_percent_of_the_mean_size": 0.0, "mean_absolute_difference_in_changes_between_members_as_percent_of_their_mean_size": 0.0}}}]}